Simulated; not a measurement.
{"material": "amorphous Hf₀.₆Pr₀.₄O₁.₃₁N₀.₃₃ on monolayer MoSe₂", "family": "amorphous insulators on monolayer channels", "design": {"channel": "MoSe2", "host": "Hf", "guest": "Pr", "share": 0.4, "nitrogen": 0.2}, "what": "one cell of amorphous Hf₀.₆Pr₀.₄O₁.₃₁N₀.₃₃", "formula": "Hf23Pr15N13O49", "method": "Quenched from the melt with the learned potential PET-MAD, which also gave the vibrations, and relaxed with its cell in r²SCAN (our DFT code). The gap with vibrations is from one snapshot, so its difference from the gap at rest is noisy. A gap is at Γ. It passes over one filled level for every 20 anions, and up to as many empty ones that are spread over fewer than ten atoms. The optical permittivity is from r²SCAN in VASP.", "check_against_measurements": {"summary": "This method failed its check, against 20 barriers for holes by photoemission on MoS₂ and WS₂ of one or more layers. A change of insulator was 1.31 eV off (root mean square), where 0.5 was allowed and predicting no change gives 1.28. The values were 1.0 eV off, and the worst, one each of TiO₂ and ZnO, 2.5 eV. Three changes of channel on silica were 0.95 eV off, against 0.57. Six conduction edges by internal photoemission were from 0.4 eV too low to 1.4 eV too high. These figures are from before hydrogen was tethered to the anions in the melt. The channel's gap, which the barrier for electrons subtracts, is unchecked, as are the density, the permittivity and the bonds.", "properties": {}}, "known_limit": "Where our DFT code holds a lanthanide's 4f shell in the core, it uses pslibrary's PAW files with an added f projector. That projector was set by agreement with VASP, so a repeat in VASP isn't wholly independent.", "caveats": ["The learned potential treated Pr as La. DFT has Pr with its 4f shell in the core, so the edges leave out any 4f levels.", "By our own rule, a cell is partly crystallised if its cations' strongest Bragg peak is over half a perfect crystal's. Glassy ones have 0.15 to 0.4 of it, and some lie between.", "The hybrid's gaps of these glasses can miss those of real films by about 2 eV either way. Silica's is 9.9 eV against a measured 8.9 (Afanas'ev and Stesmans, 2000)."], "quench_ps": 13.8, "partly_crystallised": false, "density_g_cm3": 7.894, "optical_permittivity_zz": 4.547, "gap_ev": {"r2scan": 3.476, "hse06": 4.286, "dielectric_dependent_pbe0": 4.782, "dielectric_dependent_pbe0_with_vibrations": 4.496}, "cations": {"Hf": {"anions_around": 5.739, "median_bond_angstrom": 2.104}, "Pr": {"anions_around": 6.333, "median_bond_angstrom": 2.454}}, "largest_force_left_ev_angstrom": 0.031, "structure_from_learned_potential": {"lattice_angstrom": [[11.482, 0.0, 0.0], [0.0, 11.482, 0.0], [0.0, 0.0, 11.482]], "sites_fractional": [["O", 0.5227, 0.6774, 0.3838], ["Hf", 0.5151, 0.0677, 0.3614], ["Hf", 0.44, 0.5549, 0.4884], ["Hf", 0.7497, 0.192, 0.1568], ["O", 0.138, 0.5568, 0.2088], ["O", 0.8621, 0.672, 0.1788], ["O", 0.5324, 0.5136, 0.1792], ["Hf", 0.065, 0.0775, 0.726], ["Hf", 0.5431, 0.2111, 0.909], ["Pr", 0.0958, 0.2714, 0.9708], ["O", 0.9691, 0.4765, 0.0447], ["N", 0.067, 0.716, 0.0337], ["Hf", 0.3965, 0.7761, 0.9161], ["Pr", 0.645, 0.9096, 0.1283], ["O", 0.3874, 0.3127, 0.282], ["O", 0.6494, 0.3593, 0.648], ["O", 0.9472, 0.6728, 0.8297], ["O", 0.6715, 0.1362, 0.8006], ["Hf", 0.0466, 0.328, 0.5372], ["N", 0.742, 0.5654, 0.9917], ["Pr", 0.0475, 0.7688, 0.2436], ["Hf", 0.8358, 0.972, 0.5847], ["O", 0.4589, 0.1304, 0.7538], ["O", 0.4003, 0.1195, 0.4796], ["N", 0.4966, 0.8978, 0.5641], ["Pr", 0.8231, 0.0281, 0.9096], ["O", 0.7277, 0.9138, 0.734], ["Pr", 0.7371, 0.4995, 0.5223], ["O", 0.6791, 0.3351, 0.8909], ["Hf", 0.9763, 0.5099, 0.763], ["N", 0.4508, 0.9012, 0.7997], ["O", 0.8683, 0.2482, 0.2857], ["Pr", 0.9485, 0.4667, 0.2681], ["O", 0.2242, 0.972, 0.7031], ["O", 0.1274, 0.4806, 0.8762], ["N", 0.0877, 0.477, 0.6313], ["N", 0.3559, 0.6482, 0.6098], ["Hf", 0.1552, 0.5606, 0.0357], ["O", 0.8004, 0.8285, 0.9734], ["O", 0.1911, 0.1683, 0.8244], ["N", 0.4034, 0.0613, 0.2265], ["Pr", 0.218, 0.017, 0.4723], ["Pr", 0.1588, 0.6323, 0.499], ["O", 0.8928, 0.1266, 0.7238], ["O", 0.2665, 0.7311, 0.8018], ["O", 0.6511, 0.1093, 0.029], ["Hf", 0.2991, 0.9573, 0.1243], ["O", 0.4458, 0.3544, 0.8413], ["O", 0.6195, 0.6554, 0.5896], ["Hf", 0.3243, 0.0417, 0.8358], ["O", 0.3946, 0.1237, 0.9791], ["N", 0.6353, 0.1963, 0.3081], ["Pr", 0.406, 0.687, 0.2197], ["N", 0.8664, 0.3143, 0.5468], ["O", 0.7516, 0.5054, 0.3199], ["O", 0.6116, 0.7262, 0.1656], ["O", 0.7773, 0.8318, 0.508], ["N", 0.6842, 0.098, 0.5633], ["O", 0.1126, 0.1717, 0.5808], ["Hf", 0.6088, 0.8003, 0.4722], ["N", 0.1013, 0.3564, 0.3725], ["O", 0.8871, 0.2319, 0.0364], ["O", 0.994, 0.9296, 0.6552], ["O", 0.249, 0.8228, 0.2156], ["O", 0.8196, 0.5497, 0.6959], ["Hf", 0.782, 0.1934, 0.4409], ["Hf", 0.7028, 0.5854, 0.1725], ["Hf", 0.8147, 0.3985, 0.9845], ["Pr", 0.0919, 0.8223, 0.8489], ["N", 0.2281, 0.3584, 0.1014], ["Hf", 0.2376, 0.4203, 0.2802], ["Pr", 0.7037, 0.7012, 0.7712], ["O", 0.0, 0.6326, 0.3826], ["Hf", 0.3486, 0.2189, 0.1294], ["O", 0.5195, 0.6609, 0.8643], ["Hf", 0.5773, 0.9997, 0.6925], ["O", 0.4418, 0.8538, 0.0718], ["O", 0.3607, 0.4191, 0.587], ["Hf", 0.8894, 0.6797, 0.0042], ["O", 0.3271, 0.6152, 0.0132], ["O", 0.2294, 0.8289, 0.5198], ["Hf", 0.7733, 0.267, 0.7208], ["N", 0.3131, 0.556, 0.3691], ["O", 0.2591, 0.9175, 0.9507], ["O", 0.8949, 0.0658, 0.4445], ["O", 0.0901, 0.9602, 0.3267], ["O", 0.9031, 0.358, 0.8234], ["O", 0.1914, 0.1094, 0.1135], ["Pr", 0.3002, 0.5092, 0.7519], ["O", 0.5525, 0.416, 0.4322], ["O", 0.021, 0.0134, 0.889], ["O", 0.5041, 0.2946, 0.0797], ["Hf", 0.3516, 0.8172, 0.6476], ["Pr", 0.009, 0.108, 0.2428], ["Hf", 0.5568, 0.361, 0.2657], ["O", 0.7199, 0.3734, 0.1369], ["Pr", 0.4785, 0.2712, 0.5957], ["O", 0.6015, 0.9171, 0.3306], ["O", 0.8302, 0.0331, 0.1643], ["Pr", 0.5198, 0.4865, 0.9703]]}, "structure_after_r2scan": {"lattice_angstrom": [[11.144, -0.24, 0.122], [-0.24, 11.423, 0.008], [0.122, 0.008, 11.879]], "sites_fractional": [["O", 0.5304, 0.6753, 0.3831], ["Hf", 0.5015, 0.0679, 0.3511], ["Hf", 0.4433, 0.5526, 0.4907], ["Hf", 0.7501, 0.1919, 0.1504], ["O", 0.1444, 0.557, 0.2086], ["O", 0.863, 0.6761, 0.1795], ["O", 0.5275, 0.5073, 0.1812], ["Hf", 0.0724, 0.0815, 0.7295], ["Hf", 0.5368, 0.2236, 0.9086], ["Pr", 0.0969, 0.2823, 0.9701], ["O", 0.9795, 0.4598, 0.0535], ["N", 0.0654, 0.7198, 0.0363], ["Hf", 0.4013, 0.7727, 0.9159], ["Pr", 0.6376, 0.9176, 0.1347], ["O", 0.3896, 0.3069, 0.2815], ["O", 0.6478, 0.3647, 0.6499], ["O", 0.9359, 0.6763, 0.8408], ["O", 0.6712, 0.1453, 0.8053], ["Hf", 0.056, 0.33, 0.537], ["N", 0.7431, 0.568, 0.002], ["Pr", 0.0482, 0.7524, 0.2503], ["Hf", 0.8423, 0.9849, 0.5834], ["O", 0.4558, 0.136, 0.749], ["O", 0.3821, 0.1073, 0.4698], ["N", 0.504, 0.8973, 0.5757], ["Pr", 0.8167, 0.039, 0.9069], ["O", 0.7366, 0.9202, 0.7323], ["Pr", 0.7462, 0.5029, 0.5172], ["O", 0.6647, 0.3528, 0.9053], ["Hf", 0.9772, 0.5153, 0.7611], ["N", 0.4559, 0.9056, 0.8044], ["O", 0.8769, 0.2464, 0.2759], ["Pr", 0.947, 0.4515, 0.2635], ["O", 0.2218, 0.9645, 0.7168], ["O", 0.1269, 0.4874, 0.8784], ["N", 0.0963, 0.4781, 0.6357], ["N", 0.3575, 0.6469, 0.6072], ["Hf", 0.1497, 0.5657, 0.0385], ["O", 0.7858, 0.8437, 0.9812], ["O", 0.1929, 0.1709, 0.8288], ["N", 0.4149, 0.0559, 0.2093], ["Pr", 0.1818, 0.0033, 0.4836], ["Pr", 0.1588, 0.6245, 0.4955], ["O", 0.9002, 0.1296, 0.7228], ["O", 0.2715, 0.7231, 0.8027], ["O", 0.6496, 0.1087, 0.0293], ["Hf", 0.2995, 0.9488, 0.1203], ["O", 0.4308, 0.3599, 0.8523], ["O", 0.622, 0.6528, 0.5818], ["Hf", 0.3253, 0.042, 0.8398], ["O", 0.3882, 0.1239, 0.9789], ["N", 0.6366, 0.1962, 0.3073], ["Pr", 0.4088, 0.6835, 0.2223], ["N", 0.8697, 0.3199, 0.5362], ["O", 0.736, 0.4881, 0.3164], ["O", 0.6135, 0.7258, 0.1698], ["O", 0.7787, 0.8448, 0.5077], ["N", 0.6973, 0.1194, 0.5735], ["O", 0.1236, 0.1804, 0.5878], ["Hf", 0.6083, 0.8047, 0.4724], ["N", 0.1038, 0.3547, 0.3747], ["O", 0.8843, 0.2276, 0.0214], ["O", 0.0106, 0.95, 0.6219], ["O", 0.254, 0.8179, 0.2198], ["O", 0.837, 0.5696, 0.6778], ["Hf", 0.7874, 0.1975, 0.4312], ["Hf", 0.7025, 0.5858, 0.1765], ["Hf", 0.8145, 0.4014, 0.9825], ["Pr", 0.0975, 0.8195, 0.8535], ["N", 0.2258, 0.35, 0.1091], ["Hf", 0.2421, 0.4174, 0.2793], ["Pr", 0.7061, 0.7061, 0.7548], ["O", 0.9846, 0.611, 0.3882], ["Hf", 0.3506, 0.2161, 0.1303], ["O", 0.524, 0.6603, 0.8577], ["Hf", 0.5777, 0.0015, 0.7015], ["O", 0.4457, 0.849, 0.067], ["O", 0.36, 0.4132, 0.5879], ["Hf", 0.8772, 0.7011, 0.0066], ["O", 0.332, 0.6171, 0.0187], ["O", 0.2228, 0.8206, 0.5329], ["Hf", 0.7704, 0.2577, 0.695], ["N", 0.3146, 0.5536, 0.3729], ["O", 0.2607, 0.9098, 0.9523], ["O", 0.9029, 0.0746, 0.4395], ["O", 0.0767, 0.9405, 0.3291], ["O", 0.893, 0.368, 0.8162], ["O", 0.1874, 0.094, 0.1213], ["Pr", 0.3024, 0.5043, 0.7502], ["O", 0.5529, 0.4088, 0.4396], ["O", 0.0154, 0.9992, 0.8756], ["O", 0.5041, 0.2956, 0.0743], ["Hf", 0.3499, 0.8142, 0.6515], ["Pr", 0.009, 0.0951, 0.2405], ["Hf", 0.5687, 0.3653, 0.2768], ["O", 0.7308, 0.3716, 0.138], ["Pr", 0.4724, 0.2619, 0.5849], ["O", 0.5916, 0.9202, 0.3364], ["O", 0.8279, 0.0332, 0.1637], ["Pr", 0.5163, 0.4919, 0.9782]]}, "run_times": ["r²SCAN and HSE06 on the channel in our DFT code, 2 runs (3 to 12 atoms): 10 to 58 s each on 16 vCPUs (AMD EPYC).", "melt, quench and vibrations of the glass with PET-MAD, 6 runs (100 atoms): 880 to 1,924 s each on 4 vCPUs (AMD EPYC, Intel Xeon).", "r²SCAN relaxation of the glass in our DFT code, 6 runs (100 atoms): 159 to 1,098 s each on 16 vCPUs (AMD EPYC).", "levels of the glass in our DFT code, once with HSE06 and twice with dielectric-dependent PBE0, 6 runs (100 atoms): 478 to 856 s each on 16 vCPUs (AMD EPYC, Intel Xeon).", "melt and quench of the film with PET-MAD, 16 runs (130 atoms): 857 to 2,210 s each on 4 vCPUs (AMD EPYC, Intel Xeon).", "relaxation of the sheet on the film with PET-MAD and D3, 16 runs (166 atoms): 291 to 896 s each on 4 vCPUs (AMD EPYC, Intel Xeon).", "r²SCAN+rVV10 relaxation of the stack in our DFT code, 16 runs (166 atoms): 149 to 264 s each on 16 vCPUs (AMD EPYC, Intel Xeon)."]}